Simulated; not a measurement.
{"formula": "CaAgIn", "space_group": "Pnma", "property": "optical response and colour of a metal", "method": {"name": "r²SCAN", "program": "dft", "known_error": "In our tests on 21 metals, its reflectance near 633 nm missed the measured one by 4 percentage points in the median, but by 19 to 28 in copper, TiN and AuAl₂, and in an earlier test by 38 in VN."}, "notes": ["The spectrum is that of independent particles, without local fields or spin–orbit coupling. The free electrons' damping isn't calculated, but taken as 0.1 eV. The transitions between bands are smeared by 0.1 eV, and their lifetimes, which would smooth peaks and dips, are left out.", "A reflectance is a flat surface's at normal incidence, and the colour is that of its mirror reflection in daylight. They and ε are means over polarisations. The film is free-standing and has that mean ε, and the sunlight is AM1.5G. The sphere is far smaller than the wavelength, and a value for a range is a mean over photon energy.", "r²SCAN puts the filled d bands of Ag too high, so any transitions from them begin too low, in a true metal by some tenths of an eV.", "The lowest plasmon is taken as the first energy at which ε₁ rises through zero with an ε₂ under 2, or under 5 if that zero is sharp. The strongest peak of energy loss can lie far higher. Over 8 eV ε₁ often grazes zero, so the plasmon can be many eV wide, and another zero could have counted. Its energy hasn't been tested against measurement."], "values": {"unscreened_plasma_energy_of_free_electrons_eV": 3.67, "least_unscreened_plasma_energy_over_polarisations_eV": 3.16, "polarisation_of_plasmon_and_onset": "along b", "lowest_plasmon_eV": 11.12, "interband_onset_eV": null, "reflectance_percent": {"450 nm": 64, "550 nm": 66, "633 nm": 64, "650 nm": 63}, "permittivity_at_633_nm": {"ε1": -7.9, "ε2": 22}, "interband_ε2": {"0.5 eV": 46, "0.75 eV": 41, "1 eV": 37, "1.25 eV": 33, "1.5 eV": 27, "2 eV": 22, "3 eV": 6.7, "5 eV": 3.7}, "plasmonic_quality_−ε1/ε2_at_633_nm": 0.35, "colour_CIELAB": {"L*": 85, "a*": -2, "b*": 0, "C*": 2}, "sunlight_absorbed_by_an_opaque_piece_percent": 36, "daylight_through_a_10_nm_film_percent": 22, "width_of_hyperbolic_range_eV": 0.0, "absorption_of_a_small_sphere_in_water_um2_per_um3": {"400 to 700 nm": 19, "700 to 1350 nm": 4.8}, "mean_interband_ε2_from_800_to_2500_nm": 36}, "structure": {"cell": {"a": 7.427, "b": 4.68, "c": 8.475}, "sites": [["Ca", "4c", 0.0242, 0.25, 0.1862], ["Ag", "4c", 0.2761, 0.25, 0.8781], ["In", "4c", 0.159, 0.25, 0.5609]], "relaxed_in": "r²SCAN", "starting_structure": "a calculated one from the Open Quantum Materials Database"}, "ground_state": {"method": "r²SCAN", "program": "dft", "energy_above_hull_meV_per_atom": 0, "magnetic_order": "none"}, "notes_on_the_results": {"notes": ["The free electrons' plasma energy is 3.67 eV (3.2 along a, 3.9 along b and 3.9 along c). The plasmon is given for light polarised along b, where the crystal conducts best. That polarisation's ε₁ first rises through zero at 0.94 eV, but with an ε₂ of 34 that is too damped to count as a plasmon. The lowest zero that is sharp, or has little loss, is the plasmon at 11.12 eV.", "Up to 8 eV, the mean ε₂ of the transitions between bands has a local peak of 4.8 at 5.4 eV. For light polarised along b, the ε₂ of the transitions between bands is already over 1 at 0.3 eV, the lowest energy that is looked at, so no onset is given. A clear window, in which it stays under 1 just above the plasmon, is looked for only where the plasmon lies under 5 eV.", "At 633 nm, by axis, ε is −13 + 21i along a, −9.4 + 22i along b and −0.96 + 24i along c. Depending on the polarisation, it reflects 69% along a, 64% along b and 58% along c, a contrast of 11 points.", "Between 0.5 and 5 eV, a small sphere of it in water absorbs with its most prominent peak at 4.34 eV, where its cross-section for each volume is 110 μm² per μm³ and ε is −2.6 + 3.6i for the polarisation that absorbs most. The sphere's plasmon needs ε₁ near −3.5 and a small ε₂.", "From 0.52 eV to 1.30 eV, ε₁ is negative for one polarisation and positive for another, and that is the widest of several such stretches. But to count as hyperbolic it has to be larger in size than ε₂ in both, and no such range is 0.05 eV wide. Within that stretch it comes nearest at 0.80 eV, where ε is 12 + 46i along a, −7.2 + 38i along b and −18 + 43i along c."]}, "run_times": {"this_property": ["r²SCAN single point with independent-particle optics (12 atoms, 224 k-points, 112-point k-mesh for the optics, 188 bands, k·p interpolation between the k-points): 2.6 min on 4 vCPUs (Intel Xeon)."]}}